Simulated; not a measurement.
{"formula": "CdCl2", "space_group": "R-3m", "property": "the gap in a hybrid whose share of exact exchange follows the crystal's screening", "method": {"name": "a dielectric-dependent hybrid, starting from the crystal as relaxed in r²SCAN+rVV10", "program": "dft", "run_in": "DD-r²SCANH with spin–orbit coupling", "in_general": "DD-r²SCANH is r²SCAN with a share 1/ε∞ of exact exchange at every range. Elements beyond Ni bring spin–orbit coupling, except beside some lanthanides. Zero-point motion, narrowing wide gaps by up to 1 eV, is omitted. Allowing for both, over 39 solids (Riemelmoser et al., 2026, Nat. Commun. 17, 8323) its mean error was 0.1 eV for gaps under 4.5 eV and 0.4 above. HSE06 rivals it only below 2 eV. The DFT code gives the permittivity and the levels, and our own scripts find the band edges among them.", "caveats": ["This hybrid has no fitted number, but its authors chose r²SCAN as its base by agreement with measured band gaps, and this crystal may have been among those compared."]}, "structure": {"cell": {"a": 3.833, "c": 17.451}, "sites": [["Cd", "3a", 0, 0, 0], ["Cl", "6c", 0, 0, 0.2511]], "relaxed_in": "r²SCAN+rVV10", "starting_structure": "a measured one from the Crystallography Open Database"}, "values": {"band_gap_by_DD-r²SCANH_in_eV": 6.44, "excess_of_the_least_direct_gap_over_the_band_gap_by_DD-r²SCANH_in_eV": 0.2, "electronic_permittivity_by_r²SCAN": 3.28}, "notes_on_the_results": {"notes": ["The DFT code calculated the crystal as relaxed in r²SCAN+rVV10, with no atom moved, in the dielectric-dependent hybrid DD-r²SCANH, which here is r²SCAN with 30.5% exact exchange at every range.", "That share is the inverse of the electronic permittivity, which by perturbation theory in r²SCAN is 3.28, the mean of the principal values 2.93, 3.45 and 3.45.", "Band gap in DD-r²SCANH, with spin–orbit coupling: 6.44 eV, indirect, from the zone-boundary point k = (0, 0.5, 1) to Γ. The least direct gap is 6.65 eV, at Γ. Without the coupling the band gap is 6.46 eV. Here k is in the reciprocal axes of the conventional cell."]}, "run_times": {"this_calculation": ["r²SCAN DFPT permittivity and Born charges with their ground state (3 atoms, 196 k-points, 256-point k-mesh for the field's response in a reduced basis): 68 s on 4 vCPUs (AMD EPYC).", "r²SCAN-based global hybrid single point with band energies (3 atoms, 108 k-points, bands at 3 k-points): 7 s on 16 vCPUs (AMD EPYC).", "r²SCAN+SOC single point with band energies (3 atoms, 108 k-points, with a search for the band edges over many further k-points): 45 s on 4 vCPUs (AMD EPYC).", "r²SCAN-based global hybrid+SOC single point (3 atoms, 108 k-points): 13 s on 16 vCPUs (AMD EPYC).", "Together these used 13 vCPU-minutes."]}}